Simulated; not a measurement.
{"series": "Guests on O's site in NbO2 (I4_1/a)", "what_changes": "the guest", "about": "These values are gathered from the members' own records, and the series may have further members that aren't given here. A pair of members is compared in the methods that have both. The methods disagree on it if two put it in opposite orders, each by more than any stated margin, and it's otherwise too close to tell if one is within that margin. Signs are counted likewise. A percentage is null where the mean size is within the margin. Agreement between methods doesn't show that they're right.", "quantities": [{"quantity": "the donor level, at which it stops being positive, in eV below the conduction-band bottom", "methods_and_checks": ["Each member is one guest atom in a supercell at one k-point, corrected for the cell's size, and usually by a larger cell in r²SCAN, which in narrow gaps has four. With VASP its structures were searched for in PBEsol and relaxed in r²SCAN, with rVV10 where that is named. The hybrids HSE06 and DD-RSH-CAM, in our DFT code, start mainly from those and from each other's, and r²SCAN's levels are set against HSE06's band edges, so the three aren't independent. Spin–orbit coupling is left out. Where an element has several sites, members may be on different ones. A value that isn't settled is left out, and the members' own records have further doubts. On 104 measured levels r²SCAN was 14% of the gap off on average, which passed our mark. It missed on 3d metals on a site and in Ge. On 105 measured levels HSE06 was 13% of the gap off on average, which passed our mark. It missed on 3d metals on a site, on interstitials and in Ge. On 98 measured levels DD-RSH-CAM was 16% of the gap off on average, which passed our mark. It missed on 3d metals on a site, on interstitials, in Ge, on single acceptors, on interstitial hydrogen and on 3d metals. The tests of the method as it's run here weren't blind: the calculation, and our rules for which values count, were refined after results on those cases had been seen, though nothing was fitted to them. In earlier blind tests against measurement, all three passed our mark on hydrogen and missed it on single donors, and r²SCAN passed it on 3d metals and missed it on single acceptors. A level in the gap is never negative, so the tally of signs says nothing here."], "members": [{"member": "H", "note": "It isn't settled in r²SCAN.", "HSE06": 0.35, "DD-RSH-CAM": 0.39}, {"member": "C", "note": "None is counted, though there may be one, in each method. The host is probably unstable at 0 K."}, {"member": "F", "note": "It isn't settled in r²SCAN. The host is probably unstable at 0 K. It was also given starting structures that our other runs suggested, which other members may have lacked.", "HSE06": 0.34, "DD-RSH-CAM": 0.4}, {"member": "P", "note": "The host is probably unstable at 0 K.", "r²SCAN": 0.54, "HSE06": 0.51, "DD-RSH-CAM": 0.54}, {"member": "S", "note": "None is counted, though there may be one, in r²SCAN. It isn't settled in HSE06 and DD-RSH-CAM. The host is probably unstable at 0 K."}, {"member": "As", "note": "It is (+3/−1) in r²SCAN. It isn't settled in HSE06 and DD-RSH-CAM. The host is probably unstable at 0 K. At a charge of +7 the larger supercell gave no usable energy for its lowest state.", "r²SCAN": 0.63}, {"member": "Se", "note": "None is counted, though there may be one, in r²SCAN. It isn't settled in HSE06 and DD-RSH-CAM."}, {"member": "Br", "note": "It isn't settled in r²SCAN. The host is probably unstable at 0 K.", "HSE06": 0.43, "DD-RSH-CAM": 0.46}], "agreement": {"margin": 0.05, "all methods": {"on_each_member's_sign": {"agree": 4, "disagree": 0}, "on_each_pair's_order": {"agree": 5, "disagree": 0, "too_close_to_tell": 1}}, "DD-RSH-CAM against HSE06": {"on_each_member's_sign": {"agree": 4, "disagree": 0}, "on_each_pair's_order": {"agree": 5, "disagree": 0, "too_close_to_tell": 1}, "mean_difference": 0.04, "mean_absolute_difference_as_percent_of_the_mean_size": 9.8, "mean_absolute_difference_in_changes_between_members_as_percent_of_their_mean_size": 16.9}}}, {"quantity": "the acceptor level, at which it turns negative, in eV above the valence-band top", "methods_and_checks": ["Each member is one guest atom in a supercell at one k-point, corrected for the cell's size, and usually by a larger cell in r²SCAN, which in narrow gaps has four. With VASP its structures were searched for in PBEsol and relaxed in r²SCAN, with rVV10 where that is named. The hybrids HSE06 and DD-RSH-CAM, in our DFT code, start mainly from those and from each other's, and r²SCAN's levels are set against HSE06's band edges, so the three aren't independent. Spin–orbit coupling is left out. Where an element has several sites, members may be on different ones. A value that isn't settled is left out, and the members' own records have further doubts. On 104 measured levels r²SCAN was 14% of the gap off on average, which passed our mark. It missed on 3d metals on a site and in Ge. On 105 measured levels HSE06 was 13% of the gap off on average, which passed our mark. It missed on 3d metals on a site, on interstitials and in Ge. On 98 measured levels DD-RSH-CAM was 16% of the gap off on average, which passed our mark. It missed on 3d metals on a site, on interstitials, in Ge, on single acceptors, on interstitial hydrogen and on 3d metals. The tests of the method as it's run here weren't blind: the calculation, and our rules for which values count, were refined after results on those cases had been seen, though nothing was fitted to them. In earlier blind tests against measurement, all three passed our mark on hydrogen and missed it on single donors, and r²SCAN passed it on 3d metals and missed it on single acceptors. A level in the gap is never negative, so the tally of signs says nothing here."], "members": [{"member": "H", "note": "None is counted, though there may be one, in r²SCAN.", "HSE06": 1.35, "DD-RSH-CAM": 1.34}, {"member": "C", "note": "The host is probably unstable at 0 K.", "r²SCAN": 0.98, "HSE06": 0.99, "DD-RSH-CAM": 0.98}, {"member": "F", "note": "None is counted, though there may be one, in each method. The host is probably unstable at 0 K. It was also given starting structures that our other runs suggested, which other members may have lacked."}, {"member": "P", "note": "The host is probably unstable at 0 K.", "r²SCAN": 1.08, "HSE06": 1.15, "DD-RSH-CAM": 1.15}, {"member": "S", "note": "None is counted, though there may be one, in r²SCAN. It isn't settled in HSE06 and DD-RSH-CAM. The host is probably unstable at 0 K."}, {"member": "As", "note": "It is (+3/−1) in r²SCAN. It isn't settled in HSE06 and DD-RSH-CAM. The host is probably unstable at 0 K. At a charge of +7 the larger supercell gave no usable energy for its lowest state.", "r²SCAN": 0.87}, {"member": "Se", "note": "None is counted, though there may be one, in r²SCAN. It isn't settled in HSE06 and DD-RSH-CAM."}, {"member": "Br", "note": "None is counted, though there may be one, in each method. The host is probably unstable at 0 K."}], "agreement": {"margin": 0.05, "all methods": {"on_each_member's_sign": {"agree": 3, "disagree": 0}, "on_each_pair's_order": {"agree": 3, "disagree": 0}}, "DD-RSH-CAM against HSE06": {"on_each_member's_sign": {"agree": 3, "disagree": 0}, "on_each_pair's_order": {"agree": 3, "disagree": 0}, "mean_difference": -0.00667, "mean_absolute_difference_as_percent_of_the_mean_size": 0.6, "mean_absolute_difference_in_changes_between_members_as_percent_of_their_mean_size": 2.8}, "r²SCAN against HSE06": {"on_each_member's_sign": {"agree": 2, "disagree": 0}, "on_each_pair's_order": {"agree": 1, "disagree": 0}, "mean_difference": -0.04, "mean_absolute_difference_as_percent_of_the_mean_size": 3.7, "mean_absolute_difference_in_changes_between_members_as_percent_of_their_mean_size": 37.5}}}, {"quantity": "formation energy from the elements at 0 K, with the Fermi level in mid-gap, in eV", "methods_and_checks": ["The guest comes from its element at 0 K, and any atom that it replaces returns to its own, so no compound limits their chemical potentials. The Fermi level is in the middle of HSE06's gap, and each method has its own lowest charge there. The elements have r²SCAN's structures and magnetic orders in each method, but for weak moments and moves worth under 0.05 eV, and any change that r²SCAN found in a larger supercell is added in each. Unless it's noted otherwise, the r²SCAN and rev-vdW-DF2 values are VASP's, shifted by our DFT code's difference from it on single points in r²SCAN. The HSE06 value comes from the same code and supercells as its levels, with no dispersion forces. The rev-vdW-DF2 value comes from single points in VASP on r²SCAN's structures and spins, at each charge within 0.5 eV of the lowest in r²SCAN. HSE06's and rev-vdW-DF2's formation energies haven't been checked against measurements."], "members": [{"member": "H", "note": "The shift of VASP's values is 0.23 eV upwards.", "r²SCAN": 4.42, "HSE06": 4.37, "rev-vdW-DF2": 4.39}, {"member": "C", "note": "The host is probably unstable at 0 K.", "r²SCAN": 5.7, "HSE06": 5.7, "rev-vdW-DF2": 5.65}, {"member": "F", "note": "The host is probably unstable at 0 K. It was also given starting structures that our other runs suggested, which other members may have lacked.", "r²SCAN": -0.28, "HSE06": -0.2, "rev-vdW-DF2": -0.09}, {"member": "P", "note": "The host is probably unstable at 0 K.", "r²SCAN": 6.12, "HSE06": 6.05, "rev-vdW-DF2": 5.84}, {"member": "As", "note": "The charge in mid-gap is +3 in r²SCAN, −1 in rev-vdW-DF2. The host is probably unstable at 0 K. At a charge of +7 the larger supercell gave no usable energy for its lowest state.", "r²SCAN": 6.96, "rev-vdW-DF2": 6.45}, {"member": "Br", "note": "The host is probably unstable at 0 K.", "r²SCAN": 5.36, "HSE06": 5.46, "rev-vdW-DF2": 5.07}], "agreement": {"margin": 0.1, "all methods": {"on_each_member's_sign": {"agree": 5, "disagree": 0, "too_close_to_tell": 1}, "on_each_pair's_order": {"agree": 15, "disagree": 0}}, "rev-vdW-DF2 against r²SCAN": {"on_each_member's_sign": {"agree": 5, "disagree": 0, "too_close_to_tell": 1}, "on_each_pair's_order": {"agree": 15, "disagree": 0}, "mean_difference": -0.162, "mean_absolute_difference_as_percent_of_the_mean_size": 4.7, "mean_absolute_difference_in_changes_between_members_as_percent_of_their_mean_size": 10.8}, "HSE06 against r²SCAN": {"on_each_member's_sign": {"agree": 5, "disagree": 0}, "on_each_pair's_order": {"agree": 10, "disagree": 0}, "mean_difference": 0.012, "mean_absolute_difference_as_percent_of_the_mean_size": 1.4, "mean_absolute_difference_in_changes_between_members_as_percent_of_their_mean_size": 3.3}}}, {"quantity": "its charge with the Fermi level in mid-gap", "methods_and_checks": ["Each member is one guest atom in a supercell at one k-point, corrected for the cell's size, and usually by a larger cell in r²SCAN, which in narrow gaps has four. With VASP its structures were searched for in PBEsol and relaxed in r²SCAN, with rVV10 where that is named. The hybrids HSE06 and DD-RSH-CAM, in our DFT code, start mainly from those and from each other's, and r²SCAN's levels are set against HSE06's band edges, so the three aren't independent. Spin–orbit coupling is left out. Where an element has several sites, members may be on different ones. A value that isn't settled is left out, and the members' own records have further doubts. On 104 measured levels r²SCAN was 14% of the gap off on average, which passed our mark. It missed on 3d metals on a site and in Ge. On 105 measured levels HSE06 was 13% of the gap off on average, which passed our mark. It missed on 3d metals on a site, on interstitials and in Ge. On 98 measured levels DD-RSH-CAM was 16% of the gap off on average, which passed our mark. It missed on 3d metals on a site, on interstitials, in Ge, on single acceptors, on interstitial hydrogen and on 3d metals. The tests of the method as it's run here weren't blind: the calculation, and our rules for which values count, were refined after results on those cases had been seen, though nothing was fitted to them. In earlier blind tests against measurement, all three passed our mark on hydrogen and missed it on single donors, and r²SCAN passed it on 3d metals and missed it on single acceptors. In the tallies, a charge of 0 or two equal charges count as too close to tell."], "members": [{"member": "H", "r²SCAN": 1.0, "HSE06": 1.0, "DD-RSH-CAM": 1.0}, {"member": "C", "note": "The host is probably unstable at 0 K.", "r²SCAN": 0.0, "HSE06": 0.0, "DD-RSH-CAM": 0.0}, {"member": "F", "note": "The host is probably unstable at 0 K. It was also given starting structures that our other runs suggested, which other members may have lacked.", "r²SCAN": 1.0, "HSE06": 1.0, "DD-RSH-CAM": 1.0}, {"member": "P", "note": "The host is probably unstable at 0 K.", "r²SCAN": 1.0, "HSE06": 1.0, "DD-RSH-CAM": 1.0}, {"member": "As", "note": "The host is probably unstable at 0 K. At a charge of +7 the larger supercell gave no usable energy for its lowest state.", "r²SCAN": 3.0}, {"member": "Br", "note": "The host is probably unstable at 0 K.", "r²SCAN": 1.0, "HSE06": 1.0, "DD-RSH-CAM": 1.0}], "agreement": {"all methods": {"on_each_member's_sign": {"agree": 4, "disagree": 0, "too_close_to_tell": 1}, "on_each_pair's_order": {"agree": 4, "disagree": 0, "too_close_to_tell": 6}}, "HSE06 against r²SCAN": {"on_each_member's_sign": {"agree": 4, "disagree": 0, "too_close_to_tell": 1}, "on_each_pair's_order": {"agree": 4, "disagree": 0, "too_close_to_tell": 6}, "mean_difference": 0.0, "mean_absolute_difference_as_percent_of_the_mean_size": 0.0, "mean_absolute_difference_in_changes_between_members_as_percent_of_their_mean_size": 0.0}, "DD-RSH-CAM against r²SCAN": {"on_each_member's_sign": {"agree": 4, "disagree": 0, "too_close_to_tell": 1}, "on_each_pair's_order": {"agree": 4, "disagree": 0, "too_close_to_tell": 6}, "mean_difference": 0.0, "mean_absolute_difference_as_percent_of_the_mean_size": 0.0, "mean_absolute_difference_in_changes_between_members_as_percent_of_their_mean_size": 0.0}}}, {"quantity": "the distance from the guest to its nearest atom at that charge, in Å", "methods_and_checks": ["It is VASP's, in the first supercell, after a search in PBEsol, and wasn't checked against measurement. Each functional relaxes from the last one's structure, and stops once it's predicted to gain under 8 meV more (16 in r²SCAN, after its first step), so distances may be a few hundredths of an Å off its own minimum, or still the last one's."], "members": [{"member": "H", "r²SCAN": 1.91}, {"member": "C", "note": "The host is probably unstable at 0 K.", "r²SCAN": 1.96}, {"member": "F", "note": "The host is probably unstable at 0 K. It was also given starting structures that our other runs suggested, which other members may have lacked.", "r²SCAN": 2.16}, {"member": "P", "note": "The host is probably unstable at 0 K.", "r²SCAN": 2.3}, {"member": "As", "note": "The host is probably unstable at 0 K. At a charge of +7 the larger supercell gave no usable energy for its lowest state.", "r²SCAN": 2.38}, {"member": "Br", "note": "The host is probably unstable at 0 K.", "r²SCAN": 2.48}]}]}